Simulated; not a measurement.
{"formula": "La2MgCo5B2", "space_group": "P4/mbm", "property": "magnetic ground state among collinear orders", "method": {"name": "r²SCAN", "program": "dft", "known_error": "On metals of V to Ni other than oxides and halides in our tests, it told rightly whether a magnet has a net moment or is an antiferromagnet in 82 of 96, made strong magnets' net moments 14% too large on average, and gave moments to 13 of 22 that have no magnetic order. Its competing phases and elements may have used any of our builds. Put on one zero, their energies agreed within 0.13 meV per atom in nine of ten, but about one magnetic run in fifty ended in another state."}, "notes": ["The moments are spins alone, and a site's is that within a sphere whose radius is about 0.4 of its atom's shortest bond.", "A label such as Co1 counts that element's sites, in the structure's order.", "The polarisation is averaged over about 0.1 eV.", "Moments that are too large can reverse the polarisation's sign, as they do in iron.", "r²SCAN puts the magnetic metals Cr, Fe and Co too low in energy beside many of their compounds, so one that has been made can seem unstable, most of all where that element is among its competing phases.", "In our tests r²SCAN made most magnetic metals' net moments too large, a few by over half. A weak moment can be several times too large, and even a large one may not be real."], "caution": "Some of these results are doubtful; see the notes after them.", "structure": {"cell": {"a": 9.586, "c": 3.079}, "sites": [["La", "4g", 0.1803, 0.6803, 0], ["Mg", "2a", 0, 0, 0], ["Co", "2c", 0, 0.5, 0.5], ["Co", "8j", 0.0692, 0.2446, 0.5], ["B", "4g", 0.3854, 0.8854, 0]], "relaxed_in": "r²SCAN", "starting_structure": "a guess, made by putting other elements into a known structure and scaling its cell"}, "values": {"magnetic_order": "ferrimagnetic", "kind_of_order_is_decided_in_this_method": false, "net_moment_μB_per_formula_unit": 0.54, "magnetisation_T": 0.044, "site_moments_μB": {"La": -0.04, "Co1": -0.88, "Co2": [0.93, 0.88, -0.96], "B": [0.0, -0.06]}, "spin_polarisation_at_fermi_level_percent": 17, "list_of_orders": [{"order": "the ground state's order (spins opposed in half of the Co2–Co2 pairs at 2.52 Å, 3/4 of the Co1–Co2 pairs at 2.52 Å and half of the Co2–Co2 pairs at 3.44 Å)", "energy_meV_per_magnetic_atom": -24}, {"order": "spins opposed in half of the Co2–Co2 pairs at 2.52 Å, 3/4 of the Co1–Co2 pairs at 2.52 Å and 1/4 of the Co2–Co2 pairs at 3.44 Å", "energy_meV_per_magnetic_atom": -23}, {"order": "spins opposed in 1/4 of the Co2–Co2 pairs at 2.52 Å, 5/8 of the Co1–Co2 pairs at 2.52 Å and half of the Co2–Co2 pairs at 3.44 Å", "energy_meV_per_magnetic_atom": -22}, {"order": "spins opposed in all of the Co2–Co2 pairs at 2.52 Å, half of the Co1–Co2 pairs at 2.52 Å and half of the Co2–Co2 pairs at 3.44 Å", "energy_meV_per_magnetic_atom": -20}, {"order": "parallel spins (0.6 μB on Co)", "energy_meV_per_magnetic_atom": 0}]}, "ground_state": {"method": "r²SCAN", "program": "dft", "energy_above_hull_meV_per_atom": 222}, "notes_on_the_results": {"notes": ["By their coarse meshes of k-points, the list's energies can be several meV off.", "The magnetic order is undecided, since the lowest states are too close to rank with confidence. One of them has opposed spins and no net moment, and the values are for another. Spins are opposed in half of the Co2–Co2 pairs at 2.52 Å and in 3/4 of the Co1–Co2 pairs at 2.54 Å.", "This is the lowest state found from 81 collinear starts. The list's distances and energies, per Co, are from rougher runs with fewer k-points, on the structure relaxed from parallel spins. With the two compared states relaxed and with the full k-points, this state lies 27 meV per Co below parallel spins. The list leaves out further states, from −22 up.", "By our own fit to the orders' energies, the couplings compete. So a non-collinear order, which this search leaves out, may be lower.", "In its magnetic order, a distortion strains the crystal by up to 0.2% and shifts atoms by up to 0.04 Å, which is averaged out in the structure that is given."]}}